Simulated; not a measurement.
{"material": "P6/mmm YSi₂(10-10) on Pm-3m Ti₃AlN(100)", "family": "joints between two conductors", "design": {"substrate": "Ti3AlN", "film": "YSi2 P6/mmm", "fit": 1}, "method": "One abrupt interface between two stoichiometric slabs in vacuum, at 0 K, with the film strained to the substrate. Indices are on the axes of each space group's standard setting. Each crystal was relaxed beforehand in r²SCAN+rVV10 in VASP. The learned potential PET-MAD ranked its faces and endings, and with D3 chose the arrangement, and but for magnetic metals and some other magnets set the film's thinning and inner displacements and each slab's far face, which DFT holds as they are. r²SCAN+rVV10 in our DFT code (PAW, 480 eV, dipole correction) relaxed up to 6 Å on each side of the interface, and the same atoms of each slab alone, for up to three pairs of endings. The values are those of the pair with the highest work of separation less the cost of its two cuts, which is the potential's less what the bare slabs gain in DFT.", "check_against_measurements": {"summary": "The works were compared with published values for 30 pairs. The 6 pairs of solid elements, whose values rest on estimated surface energies, were 0.27 J/m² off (root mean square), but the 24 of a metal on a carbide, nitride or boride, mostly measured as liquid drops and then raised by 28% (the median by which the solid metals' calculated surface energies exceed their liquids' measured surface tensions), were 1.3 J/m² too high on average, and their differences hardly beat predicting none (1.15 against 1.26 J/m²). The work functions of 41 faces, nearly all of elements, were 0.31 eV off, and 0.11 eV too low on average. Works between other compounds, and the distance, are unchecked. About a fifth of the library was added after this comparison: most of its magnets, ordered alloys and semimetals, every crystal of over 24 atoms, and those with Pr, Nd or a noble gas.", "properties": {"work of separation": {"bar": "missed, with an error in a change of 1.18 J/m², against a bar of 0.45 and 1.44 for predicting no change", "least_change_taken_as_resolved": "1.45 J/m²"}, "contact potential": {"bar": "missed, with an error in a change of 0.41 eV, against a bar of 0.30 and 0.82 for predicting no change", "least_change_taken_as_resolved": "0.45 eV"}}}, "warnings": ["Nothing tests how far the two crystals would react in time, or whether this interface could be grown. Other faces, endings or oxygen contents can give very different values."], "substrate": {"formula": "Ti3AlN", "space_group": "Pm-3m", "lattice_lengths_A": [4.11, 4.11, 4.11], "face": "(100)", "cells_in_the_ending": 1, "outer_planes_before_relaxing": "Ti₂N, TiAl at 2.1 Å", "on_the_relaxed_bare_face": "each element's outermost atom lies at a depth of 0.0 Å for N, 0.3 Å for Ti and 2.2 Å for Al", "bare_work_function_eV": 3.78}, "film": {"formula": "YSi2", "space_group": "P6/mmm", "lattice_lengths_A": [4.067, 4.067, 3.975], "face": "(10-10)", "cells_in_the_ending": 1, "outer_planes_before_relaxing": "Si, Y at 1.2 Å, Si at 2.3 Å", "on_the_relaxed_bare_face": "each element's outermost atom lies at a depth of 0.0 Å for Si and 1.1 Å for Y", "note": "The lattice lengths are the unstrained crystal's, and the bare levels the strained film's.", "bare_work_function_eV": 4.64}, "fit": "1 cell of YSi₂(10-10) on 1 of Ti₃AlN(100), with [1-210] along [010], in 16.9 Å² and 27 atoms; the film is strained by +3.4% and +1.1% in the plane and −1.8% along its normal", "values": {"work_of_separation_J_per_m2": 3.56, "shortest_distance_across_A": 2.61, "contact_potential_eV": 0.86}, "standard_errors": {}, "definitions": {"work_of_separation_J_per_m2": "The energy to part the interface into two relaxed slabs, with the film still strained.", "shortest_distance_across_A": "The shortest distance between an atom of the substrate and one of the film.", "contact_potential_eV": "The film's work function less the substrate's, on the bare faces that join."}, "search": ["the learned potential PET-MAD, with D3's dispersion, relaxed 32 placings of 2 pairs of endings, and has a work of separation of 4.07 J/m² for this one", "Ti₃AlN ends, before relaxing and in one cell of its face, in Ti₂N, TiAl at 2.1 Å", "YSi₂ ends, before relaxing and in one cell of its face, in Si, Y at 1.2 Å, Si at 2.3 Å"], "other_endings": ["in the same DFT with Ti₃AlN ending in TiAl, Ti₂N at 2.1 Å, which ranks 0.29 J/m² behind: contact potential +0.52 eV and work of separation 3.26 J/m², with a bare work function of 4.12 eV for Ti₃AlN and Si–Ti nearest across (its joined cell's furthest atom, of Y, moved 0.15 Å)"], "bonding": "shortest distance across 2.61 Å (Si–Ti, the film's atom first); contacts within 1.17 times their covalent radii and 0.7 Å of both atoms' shortest: Si–Ti 23.7 per nm² at 2.61–2.62 Å, Y–N 5.9 per nm² at 2.82 Å", "structure": {"cell_A": [[4.11, 0.0, 0.0], [0.0, 4.11, 0.0], [0.0, 0.0, 38.4]], "symbols": "Ti Al Ti Ti N Ti Al Ti Ti N Ti Al Ti Ti N Si Y Si Si Y Si Si Y Si Si Y Si", "substrate_atoms": 15, "positions_from_the_learned_potential_A": [[2.05, 2.06, 7.0], [0.0, 0.0, 7.06], [4.11, 2.05, 9.02], [2.06, 0.0, 9.02], [2.06, 2.05, 9.01], [2.06, 2.06, 11.06], [0.0, 0.0, 11.08], [4.11, 2.05, 13.09], [2.06, 0.0, 13.09], [2.05, 2.06, 13.1], [2.06, 2.05, 15.14], [0.0, 0.0, 15.15], [0.0, 2.05, 17.24], [2.06, 4.11, 17.25], [2.06, 2.06, 17.24], [2.03, 0.0, 31.4], [4.09, 2.06, 30.32], [2.04, 0.01, 29.13], [4.1, 0.0, 27.97], [2.04, 2.06, 26.77], [4.1, 4.11, 25.66], [2.04, 0.01, 24.53], [4.1, 2.06, 23.39], [2.05, 4.1, 22.22], [0.0, 0.01, 21.14], [2.06, 2.05, 19.82], [0.0, 4.11, 18.81]], "relaxed_positions_A": [[2.05, 2.06, 7.0], [0.0, 0.0, 7.06], [4.11, 2.05, 9.02], [2.06, 0.0, 9.02], [2.06, 2.05, 9.01], [2.06, 2.06, 11.06], [0.0, 0.0, 11.08], [4.11, 2.06, 13.16], [2.06, 0.0, 13.15], [2.06, 2.06, 13.1], [2.06, 2.06, 15.2], [0.0, 0.0, 15.2], [0.0, 2.06, 17.38], [2.06, 4.11, 17.39], [2.06, 2.06, 17.28], [2.04, -0.0, 31.48], [4.1, 2.06, 30.41], [2.05, 0.01, 29.21], [4.1, 0.0, 28.05], [2.05, 2.06, 26.86], [4.11, 4.11, 25.74], [2.05, 0.01, 24.62], [4.11, 2.06, 23.5], [2.06, 4.11, 22.34], [0.0, 0.0, 21.32], [2.06, 2.06, 20.1], [0.0, 4.11, 19.0]], "largest_force_eV_per_A": 0.024}, "run_times": ["structure search with the learned potential PET-MAD and D3 (27 atoms): 76 s on 16 vCPUs (Intel Xeon).", "r²SCAN+rVV10 relaxation of a slab in our DFT code, 5 runs (12 to 27 atoms): 14 to 102 s each on 16 vCPUs (AMD EPYC, Intel Xeon).", "r²SCAN+rVV10 single point of a slab in our DFT code, 5 runs (12 to 27 atoms): 10 to 40 s each on 16 vCPUs (AMD EPYC)."]}